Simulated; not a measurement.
{"material": "amorphous SiO₂/largely crystalline HfO₂ with an oxide layer of 50% Ca and 50% V", "family": "dipole layers between amorphous silica and largely crystalline hafnia", "design": {"dopant": "V", "codopant": "Ca", "share": 50}, "added_cations_1e14_per_cm2": {"Ca": 3.63, "V": 3.63}, "method": "Learned potentials made this structure. NEP89 quenched the two films, and PET-MAD relaxed them, and then, with every mass set to 25 u, melted the middle of the stack at 5000 K, held it at 3200 K for 4.5 ps, cooled it to 1400 K in 9 ps and then to 100 K, and relaxed it. r²SCAN at 500 eV (PAW, Γ point, dipole correction) then relaxed it for up to 12 steps, towards 0.12 eV/Å. Atoms tagged 0 stayed where the potentials put them, and those tagged 2 moved as one body. The undoped stacks' and crystalline oxides' values were calculated beforehand in the DFT code, with the same PAW files. A threshold shift is the vacuum step of a blank, which is the same stack with a layer of HfO₂, less this stack's.", "check_against_measurements": "This method missed its check: for six elements, differences between mean shifts were 0.32 V off, where 0.25 was allowed and predicting no change gives 0.44. That supports a large change's direction, and not its size. The other quantities are unchecked. No measured shift was compared for Ca. No measured shift was compared for V.", "limits": "There is no silicon channel, gate metal or fixed charge, and the layer was put at the interface by hand. The potentials have no explicit long-range electrostatics. PET-MAD's energies favour large dipoles more than r²SCAN's do, so it probably exaggerates differences between layers. The slab's free faces can set its gap. The melt's height is fixed by an assumed volume for each oxide, which the added thickness mostly repeats.", "note": "This is one small glass. Its step scatters from glass to glass by 0.6 to 1.2 V, depending on the layer, so only the mean of many is a prediction. A state's shares are as the DFT code divides it among the atoms, and another division would give other shares.", "zero_of_the_shifts": "The blank only adds HfO₂ to HfO₂, which should shift nothing, yet its vacuum step lies 0.26 ± 0.05 V from that of the stack with no layer, for an unknown cause. So the zero of these shifts is unsure by about that much, and those from the blank were mostly more negative than the measured ones.", "threshold_shift_of_all_cells_V": {"mean": -0.454, "standard_error": 0.074, "cells": 126, "mean_from_the_stack_with_no_layer": -0.197}, "r2SCAN": {"vacuum_step_hafnia_less_silica_eV": -0.955, "slab_gap_eV": 1.821, "highest_filled_state_shares": {"O": 0.94, "Si": 0.04, "Hf": 0.0, "V": 0.0, "Ca": 0.02}, "lowest_empty_state_shares": {"O": 0.23, "Si": 0.0, "Hf": 0.03, "V": 0.74, "Ca": 0.0}, "threshold_shift_V": -0.427, "largest_force_left_eV_per_angstrom": 0.061, "dopants": {"Ca": {"effective_coordination_number": 4.58, "oxygen_bond_angstrom": 2.347, "share_of_its_oxygens_on_Si": 0.39, "share_of_its_oxygens_on_Hf": 0.56}, "V": {"effective_coordination_number": 4.13, "oxygen_bond_angstrom": 1.745, "share_of_its_oxygens_on_Si": 0.12, "share_of_its_oxygens_on_Hf": 0.65}}, "Si_O_Si_bridges": 46, "oxygens_on_one_Si": 5, "O_O_bonds": 0}, "structure_from_the_learned_potentials": {"cell_angstrom": [10.5, 10.5, 29.0], "elements": "O O O O O O O O Si O Si O O O Si O Si O O Si O Si O O Si Si Si O O O Si O O O Si O Si O O O Si O O O O O O O O Si Si Si Si O Si O O O O Si O O Si O Si O Si O O O Si Si Hf O O Hf Hf O O O O Hf O O O O O Hf O Hf O O O O Hf O O Hf O Hf O Hf O O O O O O Hf O O O O Hf Hf Hf O Hf O O Hf O O O Hf O Hf O O O Hf Hf O O Hf O Hf O O O Hf O Hf O O V O O V O Ca O O Ca Ca V O O O O O O V O O Ca", "tags": "0010101011011011001010000001111001010101011010001010001011110011101010112121222212122121111211212112121222112222121121221121221221221121111212111111111111111111111111", "positions_angstrom": [[5.346, 7.885, 5.338], [6.791, 5.822, 5.739], [8.42, 10.122, 10.157], [0.037, 2.566, 6.554], [5.86, 6.311, 11.418], [3.437, 4.273, 7.973], [8.313, 5.722, 12.157], [1.665, 0.792, 5.586], [3.44, 9.389, 12.602], [7.602, 0.924, 12.3], [1.586, 2.216, 6.348], [7.276, 4.912, 9.746], [9.773, 9.679, 12.423], [2.336, 8.826, 7.084], [8.286, 0.96, 9.23], [1.448, 3.432, 9.363], [7.77, 0.373, 6.186], [4.191, 5.452, 5.714], [6.696, 3.626, 11.924], [1.474, 7.513, 7.561], [5.101, 1.604, 11.714], [8.383, 5.905, 6.008], [7.542, 0.557, 7.782], [5.347, 9.317, 7.534], [9.937, 8.491, 5.798], [5.214, 8.133, 8.649], [2.143, 9.734, 5.723], [1.483, 5.343, 11.252], [4.669, 8.657, 11.819], [3.855, 7.942, 9.444], [0.659, 2.175, 10.13], [5.153, 6.782, 7.734], [8.458, 3.424, 7.873], [1.923, 1.222, 10.498], [2.932, 2.97, 8.788], [3.204, 0.444, 12.41], [5.375, 6.476, 6.136], [7.232, 1.948, 9.969], [8.534, 5.994, 7.633], [1.974, 8.71, 12.235], [9.028, 3.075, 6.375], [0.177, 2.046, 15.507], [9.862, 5.179, 9.613], [8.937, 9.77, 5.887], [10.407, 7.472, 11.041], [9.098, 7.178, 5.261], [3.725, 9.862, 5.282], [1.899, 6.135, 6.781], [9.856, 1.558, 9.328], [8.52, 4.809, 8.743], [6.056, 7.98, 11.319], [2.922, 4.879, 6.542], [5.168, 9.394, 5.906], [10.449, 7.977, 7.252], [8.256, 10.002, 11.765], [0.84, 8.941, 5.019], [6.404, 8.243, 9.741], [0.176, 2.946, 11.5], [7.29, 8.713, 12.114], [1.34, 3.896, 12.151], [6.382, 10.398, 5.473], [2.355, 1.893, 7.734], [0.375, 8.398, 12.279], [3.971, 2.563, 9.894], [6.616, 2.044, 11.485], [8.192, 1.866, 5.678], [3.418, 1.754, 11.369], [2.261, 3.598, 5.75], [1.444, 6.861, 9.096], [8.988, 4.465, 5.523], [0.459, 6.178, 10.233], [7.102, 5.122, 11.372], [3.918, 2.402, 23.556], [0.117, 7.679, 13.704], [2.629, 4.155, 23.926], [7.432, 9.302, 16.609], [1.253, 4.154, 22.456], [0.13, 9.404, 22.16], [7.91, 5.897, 21.966], [7.905, 9.399, 21.965], [6.68, 4.145, 20.316], [3.915, 9.402, 23.557], [2.963, 7.3, 15.901], [5.384, 5.903, 22.158], [5.069, 7.652, 23.977], [9.419, 5.858, 18.294], [2.656, 9.402, 21.974], [5.424, 7.466, 18.581], [9.065, 10.493, 16.03], [0.299, 4.196, 18.542], [9.312, 4.132, 20.138], [7.874, 7.651, 23.918], [6.747, 0.743, 20.253], [1.586, 4.185, 20.294], [1.252, 7.655, 22.458], [9.228, 7.638, 20.235], [2.624, 0.652, 23.928], [2.708, 9.454, 19.807], [6.688, 7.547, 20.238], [3.92, 5.902, 23.554], [9.203, 0.5, 19.59], [6.504, 4.154, 22.451], [6.427, 0.571, 16.589], [10.315, 7.655, 23.981], [5.071, 4.153, 23.979], [2.626, 7.655, 23.929], [3.946, 9.09, 14.163], [4.952, 6.543, 14.195], [9.163, 9.402, 23.549], [2.66, 5.906, 21.973], [0.133, 2.405, 22.16], [5.379, 9.404, 22.161], [1.668, 2.59, 18.31], [9.165, 2.403, 23.55], [5.721, 0.977, 18.459], [0.014, 7.524, 18.687], [5.066, 0.654, 23.981], [2.843, 2.349, 19.821], [7.873, 0.655, 23.914], [10.313, 0.653, 23.978], [10.121, 8.996, 15.18], [8.362, 8.104, 15.232], [7.876, 4.156, 23.927], [6.577, 5.695, 18.442], [6.496, 0.654, 22.449], [7.907, 2.411, 21.966], [8.043, 9.369, 19.853], [0.136, 5.905, 22.165], [10.318, 4.152, 23.98], [1.63, 0.678, 20.338], [1.25, 0.654, 22.456], [9.165, 5.901, 23.552], [1.652, 9.878, 15.718], [0.458, 7.832, 16.572], [6.499, 7.654, 22.448], [1.222, 9.287, 18.365], [2.798, 5.972, 19.899], [1.453, 6.037, 18.457], [3.557, 8.982, 17.764], [2.658, 2.4, 21.974], [8.108, 5.82, 19.849], [5.381, 2.404, 22.16], [8.335, 2.352, 19.781], [6.371, 9.394, 18.515], [6.965, 2.57, 18.312], [4.491, 7.725, 15.137], [0.669, 4.489, 16.491], [8.93, 4.017, 15.078], [2.137, 8.672, 16.759], [3.983, 0.569, 19.472], [3.638, 5.933, 10.072], [8.768, 8.71, 18.015], [0.874, 4.321, 13.634], [8.149, 2.181, 16.234], [0.283, 0.874, 17.758], [5.308, 4.278, 19.056], [4.527, 2.818, 18.394], [3.988, 7.734, 19.961], [2.779, 3.132, 12.127], [4.238, 5.671, 18.401], [9.497, 2.678, 18.063], [1.47, 7.683, 20.338], [0.112, 3.654, 15.151], [4.148, 4.231, 20.337], [5.757, 7.947, 16.429], [8.886, 6.11, 14.135]]}, "structure_after_r2SCAN": {"cell_angstrom": [10.5, 10.5, 29.0], "elements": "O O O O O O O O Si O Si O O O Si O Si O O Si O Si O O Si Si Si O O O Si O O O Si O Si O O O Si O O O O O O O O Si Si Si Si O Si O O O O Si O O Si O Si O Si O O O Si Si Hf O O Hf Hf O O O O Hf O O O O O Hf O Hf O O O O Hf O O Hf O Hf O Hf O O O O O O Hf O O O O Hf Hf Hf O Hf O O Hf O O O Hf O Hf O O O Hf Hf O O Hf O Hf O O O Hf O Hf O O V O O V O Ca O O Ca Ca V O O O O O O V O O Ca", "tags": "0010101011011011001010000001111001010101011010001010001011110011101010112121222212122121111211212112121222112222121121221121221221221121111212111111111111111111111111", "positions_angstrom": [[5.346, 7.885, 5.338], [6.791, 5.822, 5.739], [8.395, 10.134, 10.187], [0.037, 2.566, 6.554], [5.825, 6.308, 11.426], [3.437, 4.273, 7.973], [8.252, 5.729, 12.249], [1.665, 0.792, 5.586], [3.282, 9.348, 12.566], [7.516, 0.939, 12.316], [1.586, 2.216, 6.348], [7.297, 4.925, 9.774], [9.611, 9.65, 12.534], [2.336, 8.826, 7.084], [8.256, 0.965, 9.237], [1.436, 3.435, 9.344], [7.77, 0.373, 6.186], [4.191, 5.452, 5.714], [6.639, 3.635, 11.914], [1.474, 7.513, 7.561], [5.034, 1.62, 11.746], [8.383, 5.905, 6.008], [7.542, 0.557, 7.782], [5.347, 9.317, 7.534], [9.937, 8.491, 5.798], [5.214, 8.133, 8.649], [2.143, 9.734, 5.723], [1.409, 5.352, 11.287], [4.542, 8.588, 11.846], [3.844, 7.944, 9.43], [0.626, 2.189, 10.102], [5.153, 6.782, 7.734], [8.458, 3.424, 7.873], [1.873, 1.228, 10.485], [2.932, 2.97, 8.788], [3.135, 0.407, 12.363], [5.375, 6.476, 6.136], [7.172, 1.928, 9.973], [8.534, 5.994, 7.633], [1.808, 8.686, 12.206], [9.028, 3.075, 6.375], [-0.017, 1.942, 15.504], [9.862, 5.155, 9.604], [8.937, 9.77, 5.887], [10.29, 7.47, 11.013], [9.098, 7.178, 5.261], [3.725, 9.862, 5.282], [1.899, 6.135, 6.781], [9.822, 1.556, 9.314], [8.52, 4.809, 8.743], [5.959, 7.976, 11.332], [2.922, 4.879, 6.542], [5.168, 9.394, 5.906], [10.449, 7.977, 7.252], [8.137, 10.018, 11.776], [0.84, 8.941, 5.019], [6.369, 8.257, 9.77], [0.111, 2.952, 11.458], [7.16, 8.755, 12.128], [1.253, 3.888, 12.164], [6.382, 10.398, 5.473], [2.355, 1.893, 7.734], [0.226, 8.332, 12.305], [3.938, 2.567, 9.921], [6.544, 2.058, 11.485], [8.192, 1.866, 5.678], [3.349, 1.754, 11.373], [2.261, 3.598, 5.75], [1.419, 6.865, 9.111], [8.988, 4.465, 5.523], [0.414, 6.186, 10.235], [7.083, 5.132, 11.4], [3.207, 2.494, 23.431], [-0.102, 7.627, 13.707], [1.918, 4.247, 23.801], [6.881, 9.302, 16.43], [0.541, 4.246, 22.331], [-0.581, 9.496, 22.035], [7.199, 5.989, 21.84], [7.194, 9.491, 21.84], [5.952, 4.2, 20.162], [3.204, 9.494, 23.432], [2.385, 7.264, 15.786], [4.672, 5.995, 22.033], [4.358, 7.744, 23.852], [8.718, 5.955, 18.146], [1.945, 9.494, 21.848], [4.707, 7.592, 18.497], [8.524, 10.548, 15.872], [-0.393, 4.281, 18.42], [8.582, 4.212, 19.977], [7.163, 7.743, 23.793], [6.045, 0.798, 20.113], [0.848, 4.295, 20.179], [0.541, 7.747, 22.333], [8.536, 7.709, 20.1], [1.913, 0.744, 23.803], [2.058, 9.524, 19.677], [5.997, 7.665, 20.131], [3.209, 5.994, 23.429], [8.552, 0.566, 19.541], [5.792, 4.246, 22.326], [5.836, 0.534, 16.384], [9.604, 7.747, 23.856], [4.36, 4.245, 23.854], [1.915, 7.747, 23.804], [3.642, 9.041, 14.149], [4.375, 6.409, 14.117], [8.452, 9.494, 23.424], [1.949, 5.998, 21.848], [-0.578, 2.496, 22.035], [4.668, 9.496, 22.036], [1.053, 2.728, 18.201], [8.454, 2.495, 23.425], [5.087, 0.987, 18.255], [-0.664, 7.624, 18.548], [4.355, 0.746, 23.856], [2.197, 2.428, 19.704], [7.162, 0.747, 23.789], [9.602, 0.745, 23.853], [9.611, 9.153, 14.936], [7.922, 8.146, 15.054], [7.165, 4.248, 23.802], [5.852, 5.804, 18.352], [5.785, 0.746, 22.324], [7.196, 2.503, 21.841], [7.362, 9.445, 19.741], [-0.576, 5.997, 22.04], [9.606, 4.244, 23.855], [0.97, 0.77, 20.188], [0.539, 0.746, 22.331], [8.454, 5.993, 23.427], [1.189, 9.812, 15.52], [-0.174, 7.909, 16.415], [5.788, 7.746, 22.323], [0.622, 9.342, 18.208], [2.068, 6.08, 19.787], [0.76, 6.13, 18.307], [2.958, 8.9, 17.686], [1.947, 2.492, 21.849], [7.416, 5.912, 19.718], [4.669, 2.496, 22.035], [7.657, 2.386, 19.647], [5.748, 9.453, 18.348], [6.4, 2.469, 18.104], [3.967, 7.598, 15.082], [-0.033, 4.541, 16.34], [8.599, 3.713, 14.713], [1.524, 8.609, 16.612], [3.296, 0.652, 19.238], [3.572, 5.97, 10.143], [8.158, 8.831, 17.898], [0.725, 4.231, 13.646], [7.541, 2.173, 16.085], [-0.295, 0.935, 17.763], [4.564, 4.43, 18.985], [3.959, 2.94, 18.312], [3.307, 7.815, 19.938], [2.695, 3.124, 12.141], [3.511, 5.798, 18.306], [8.886, 2.717, 17.942], [0.76, 7.776, 20.208], [-0.232, 3.498, 15.03], [3.394, 4.342, 20.254], [5.231, 7.878, 16.328], [8.775, 6.042, 14.294]]}, "run_times": ["melt and quench of 2 cells with the learned potential PET-MAD, 64 runs (166 atoms): 2,355 to 5,177 s each on 4 vCPUs (AMD EPYC, Intel Xeon).", "r²SCAN relaxation, 128 runs (166 atoms): 123 to 894 s each on 16 vCPUs (AMD EPYC, Intel Xeon).", "HSE06 single point, 4 runs (166 atoms): 862 to 1,132 s each on 16 vCPUs (Intel Xeon)."]}